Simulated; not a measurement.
{"formula": "CuCoMnO4", "space_group": "P4_122", "property": "electric field gradients and quadrupole couplings", "method": {"name": "r²SCAN+U (U = 3 eV on Cu, 2.3 eV on Co and 1.7 eV on Mn)", "program": "dft", "known_error": "In our tests on 74 crystals, none a known magnet or with a U, 83 quadrupole couplings lay typically 10% from the measured ones, but small ones can be far off, and in four salts with nearly degenerate d orbitals Fe's Mössbauer splittings were mostly 1.6 to 3 times too large."}, "notes": ["The gradients are for atoms at rest. Vzz is the tensor's principal value of largest size. A coupling is the size of eQVzz/h, for the isotope's tabulated quadrupole moment Q (Stone, IAEA, INDC(NDS)-0833, 2021). A site's number counts its element's sites in the structure's order.", "The gradients are those of the magnetic state, whose order, uneven filling of the orbitals or slight distortion can give a site a gradient or an asymmetry that the structure's symmetry forbids. Where it makes a site's atoms differ, the largest is given. An NQR line leaves out the hyperfine field of that order, which would split it.", "The remaining notes are on the crystal's structure and ground state.", "In our tests on oxides, the gap in r²SCAN with a U missed measured ones by 0.5 eV on average, and was about as often too wide as too narrow.", "r²SCAN+U can choose the wrong magnetic order, or give one to a crystal that really has none."], "caution": "Some of these results are doubtful; see the notes after them.", "values": {"sites": {"Cu": {"Vzz_1e21_V_per_m2": -1.45, "asymmetry": 0.94, "Vzz_axis": "at 35° to its shortest bond (to O)", "isotope": "63Cu", "quadrupole_coupling_size_MHz": 7.71, "highest_NQR_line_MHz": 4.38}, "Co": {"Vzz_1e21_V_per_m2": 1.06, "asymmetry": 0.03, "isotope": "59Co", "quadrupole_coupling_size_MHz": 10.8, "highest_NQR_line_MHz": 2.32}, "Mn": {"Vzz_1e21_V_per_m2": -2.72, "asymmetry": 0.11, "isotope": "55Mn", "quadrupole_coupling_size_MHz": 21.7, "highest_NQR_line_MHz": 6.49}, "O1": {"Vzz_1e21_V_per_m2": -1.43, "asymmetry": 0.47, "isotope": "17O", "quadrupole_coupling_size_MHz": 0.886, "highest_NQR_line_MHz": 0.255}, "O2": {"Vzz_1e21_V_per_m2": -0.78, "asymmetry": 0.71, "isotope": "17O", "quadrupole_coupling_size_MHz": 0.48, "highest_NQR_line_MHz": 0.133}}}, "structure": {"cell": {"a": 5.772, "c": 8.192}, "sites": [["Cu", "4c", 0.2473, 0.2473, 0.375], ["Co", "4a", 0, 0.2486, 0], ["Mn", "4b", 0.5, 0.2454, 0], ["O", "8d", 0.0299, 0.2491, 0.766], ["O", "8d", 0.25, 0.4707, 0.9849]], "relaxed_in": "r²SCAN+U (U = 3 eV on Cu, 2.3 eV on Co and 1.7 eV on Mn)", "starting_structure": "a calculated one from the Open Quantum Materials Database"}, "ground_state": {"method": "r²SCAN+U", "program": "dft", "energy_above_hull_meV_per_atom": 39, "magnetic_order": "ferromagnetic"}, "notes_on_the_results": {"notes": ["By Löwdin's projections, Cu's d orbitals hold 9.70 electrons, and dxy + dx²−y² − (dxz + dyz)/2 − dz² is −0.01, with z along the axis of Vzz. These counts move charge from anions to cations, so they compare only between sites with like neighbours, and to about 0.03 electron. A positive imbalance makes Vzz more positive, but uneven p orbitals, which aren't counted, often outweigh it.", "Where the asymmetry is near 1, Vzz's sign and axis say little.", "The remaining notes are on the crystal's structure and ground state.", "One compound that might be among its lowest competing phases, Cu₂Co₃MnO₈ (structure by analogy, space group P4_332, with 56 atoms in its primitive cell), went uncalculated, so the energy above the hull may be too low."]}, "run_times": {"this_property": ["r²SCAN+U single point with electric field gradients (28 atoms, 192 k-points, spin-polarised): 2.0 min on 16 vCPUs (AMD EPYC).", "r²SCAN+U single point (28 atoms, 192 k-points, spin-polarised): 2.0 min on 16 vCPUs (AMD EPYC).", "Together these used 64 vCPU-minutes."]}}